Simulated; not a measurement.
{"formula": "Ti2CrNi", "space_group": "Fm-3m", "property": "plasma frequency and Fermi velocity", "method": {"name": "r²SCAN", "program": "The DFT code and BoltzTraP2 26.3.1", "known_error": "In our tests on 28 metals, its plasma frequencies missed the measured ones by 13% in the median and were mostly too high, most of all in the magnets Fe and FeSn, at 1.7 and 2.6 times the measured."}, "notes": ["BoltzTraP2 interpolated the bands from 328 irreducible k-points. The sums over the Fermi surface are at 300 K, without spin–orbit coupling. The plasma frequency is Drude's, unscreened. All electrons are taken to have one mean free path λ, which isn't calculated. Correlations that make electrons heavier are left out.", "These are the figures of the magnetic order that is given, and can change much with that order.", "The remaining notes are on the crystal's structure and ground state.", "r²SCAN puts the magnetic metals Cr, Fe and Co too low in energy beside many of their compounds, so one that has been made can seem unstable, most of all where that element is among its competing phases."], "caution": "The crystal's structure or ground state is in some doubt; see the notes after the results.", "values": {"plasma_frequency_eV": 3.03, "rms_fermi_velocity_1e5_m_per_s": 3.08, "resistivity_times_mean_free_path_1e-16_ohm_m2": 18.1, "spin_polarisation_of_current_percent": 6}, "structure": {"cell": {"a": 5.981}, "sites": [["Ti", "8c", 0.25, 0.25, 0.25], ["Cr", "4a", 0, 0, 0], ["Ni", "4b", 0.5, 0.5, 0.5]], "relaxed_in": "r²SCAN", "starting_structure": "a calculated one from the Alexandria database"}, "ground_state": {"method": "r²SCAN", "program": "dft", "energy_above_hull_meV_per_atom": 100, "magnetic_order": "ferrimagnetic", "kind_of_order_is_decided_in_this_method": false}, "notes_on_the_results": {"notes": ["The mean plasma frequency is 2.21 eV for the majority spin and 2.07 eV for the minority spin, which add in squares. In these sums the two spins have 0.31 and 0.19 states per eV and atom, with root-mean-square velocities of 2.84 and 3.42 × 10⁵ m/s. With one relaxation time, the current's spin polarisation is 6%, in favour of the majority spin.", "The remaining notes are on the crystal's structure and ground state.", "The magnetic order is undecided, since the lowest states are too close to rank with confidence. DFT often gives a metal weak moments that the real one lacks, so this one's may not be real."]}, "run_times": {"this_property": ["r²SCAN single point with band energies, 5 runs (4 atoms, 16×16×16 k-mesh, spin-polarised): from 26 s (bands at 320 k-points) to 33 s (bands at 145 k-points) on 4 vCPUs (Intel Xeon), summing to 2.4 min.", "BoltzTraP2, band interpolation and Boltzmann transport, 3 runs (4 atoms, 11 bands): from 7 s (56 irreducible k-points) to 11 s (145 irreducible k-points) on 4 vCPUs (AMD EPYC), summing to 28 s.", "Together these used 12 vCPU-minutes."]}}